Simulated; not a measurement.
{"formula": "Y3BO6", "space_group": "Cmc2_1", "property": "spin–orbit splittings at the band edges", "method": {"name": "r²SCAN with spin–orbit coupling", "program": "dft", "known_error": "In our tests on 11 semiconductors with no atom heavier than tellurium, r²SCAN's split-off energies were typically 5% under the measured ones (in Carrier and Wei, arXiv:cond-mat/0403409), while its gaps are usually too narrow, and its spin splittings have had only one test against measurement (Sakano et al., arXiv:1205.3005)."}, "notes": ["The bands, and so the gap, were made self-consistent with spin–orbit coupling, with no atom moved.", "Coordinates of k are in the reciprocal axes of the conventional cell.", "The remaining notes are on the crystal's structure and ground state.", "The gap in r²SCAN is typically 20 to 30% too narrow, by our tests."], "structure": {"cell": {"a": 8.702, "b": 10.907, "c": 5.128}, "sites": [["Y", "4a", 0, 0.1056, 0], ["Y", "8b", 0.1909, 0.3914, 0.0447], ["B", "4a", 0, 0.3064, 0.5963], ["O", "4a", 0, 0.2946, 0.3039], ["O", "4a", 0, 0.4368, 0.6981], ["O", "8b", 0.1381, 0.2452, 0.7203], ["O", "8b", 0.1604, 0.0138, 0.2759]], "relaxed_in": "r²SCAN", "starting_structure": "a calculated one from the Alexandria database"}, "values": {"r²SCAN_gap_without_the_coupling_eV": 4.97, "r²SCAN_gap_with_the_coupling_eV": 4.97, "valence_top_at": "zone-boundary point k = (0, 1, 0)", "conduction_bottom_at": "near k = (0, 1, 0.21)", "valence_spin_splitting_meV": 0, "valence_spin_splitting_coefficient_α_eV_Å": "under 0.05", "conduction_spin_splitting_meV": 0}, "ground_state": {"method": "r²SCAN", "program": "dft", "energy_above_hull_meV_per_atom": 76, "magnetic_order": "none"}, "notes_on_the_results": {"notes": ["Without the coupling, neither edge is a threefold level that lies clear of the other bands, so no split-off energy is given.", "Spins at the valence edge: the band's two branches lie within 1 meV of each other. Near the zone-boundary point k = (0, 1, 0) they have no splitting that is linear in k, or one with a coefficient under 0.05 eV Å. The fit gives about 0.018, which is too small to be resolved here.", "Spins at the conduction edge: the band's two branches lie within 1 meV of each other. The edge is a valley away from the k-points at which time reversal makes them meet, so it has no linear coefficient."]}, "run_times": {"this_property": ["r²SCAN+SOC single point with band energies (20 atoms, 48 k-points, with a search for the band edges over many further k-points): 41 s on 16 vCPUs (AMD EPYC)."]}}